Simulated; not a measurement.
{"material": "amorphous Al₅₈Zr₃₅Hf₇ oxide", "nominal_atomic_percent": {"Al": 21.4, "Hf": 2.58, "O": 63.1, "Zr": 12.92}, "how_its_cells_were_made": "The learned potential PET-MAD-S 1.6 cooled 6 melts of about 101 atoms (starting temperature 3400 to 4200 K) at 74 to 93 K/ps, with its pressure corrected to DFT's, to 45% of their starting temperature, and then to 300 K in a few ps. VASP, in r²SCAN+rVV10 without spin, then relaxed each glass's atoms and volume at 0 K. Springs kept the hot anions from pairing. So fast a quench leaves more disorder than a real glass has, and the composition may really crystallise or unmix.", "cell": "Number 2 of 6. One cell's values scatter about the glass's.", "atoms_in_the_cell": {"Al": 22, "Hf": 2, "O": 63, "Zr": 13}, "structure": {"method": "A learned potential's quench, last relaxed in r²SCAN+rVV10 by our DFT code.", "cubic_cell_side_angstrom": 10.381, "positions_angstrom": {"Al": [[1.98, 2.96, 7.48], [9.86, 5.52, 0.31], [2.63, 8.87, 3.04], [0.18, 9.69, 3.39], [6.16, 7.23, 9.95], [8.58, 6.64, 4.91], [2.44, 0.75, 1.21], [1.31, 6.64, 4.54], [5.07, 2.21, 7.09], [7.48, 6.57, 2.21], [8.09, 2.07, 6.9], [7.71, 9.35, 3.0], [2.08, 3.81, 10.31], [5.13, 7.4, 3.98], [8.57, 3.88, 2.53], [1.74, 10.1, 8.57], [7.5, 1.63, 1.05], [3.92, 9.21, 10.21], [4.57, 1.69, 10.07], [4.17, 4.79, 8.86], [10.13, 4.06, 5.2], [5.21, 10.29, 2.07]], "Hf": [[1.57, 3.51, 2.7], [9.36, 9.07, 0.15]], "O": [[3.19, 9.59, 4.53], [6.48, 2.35, 6.0], [8.03, 5.21, 3.82], [10.05, 7.23, 10.22], [6.99, 0.4, 2.13], [8.66, 3.41, 5.87], [7.51, 5.86, 6.2], [2.05, 5.15, 3.88], [2.79, 4.7, 7.59], [8.46, 5.3, 1.4], [9.65, 1.27, 7.51], [4.37, 6.45, 8.08], [5.87, 8.48, 8.55], [2.99, 0.46, 9.86], [0.44, 0.08, 4.96], [0.99, 3.15, 8.97], [5.85, 8.95, 3.18], [0.73, 8.98, 7.48], [5.43, 10.22, 0.13], [5.04, 5.97, 5.31], [9.03, 4.89, 9.27], [8.1, 10.08, 4.59], [8.55, 8.83, 8.68], [1.46, 10.27, 2.39], [2.73, 8.6, 9.0], [0.36, 0.07, 9.82], [4.62, 7.65, 0.31], [5.62, 4.02, 7.94], [5.08, 1.01, 3.65], [7.42, 7.77, 0.79], [3.62, 3.15, 9.56], [7.02, 3.12, 3.07], [5.44, 1.38, 8.56], [2.85, 5.53, 10.01], [5.7, 8.35, 5.53], [9.3, 9.52, 2.15], [7.93, 2.59, 8.61], [3.53, 7.29, 3.07], [4.1, 1.49, 1.45], [2.43, 6.71, 5.9], [5.79, 6.23, 2.64], [7.12, 6.34, 8.69], [8.18, 0.49, 10.2], [6.14, 2.65, 0.48], [1.01, 8.07, 3.57], [1.59, 2.32, 1.02], [1.2, 3.52, 5.96], [2.58, 2.25, 3.82], [0.47, 6.09, 7.89], [8.92, 7.87, 6.23], [10.18, 5.86, 5.04], [0.84, 4.71, 1.03], [10.07, 3.5, 3.47], [7.43, 0.26, 6.91], [3.54, 2.78, 6.43], [3.56, 9.51, 1.63], [4.81, 3.78, 4.42], [3.52, 4.12, 1.87], [4.57, 0.56, 6.34], [8.87, 2.73, 1.01], [1.97, 1.07, 7.38], [8.13, 7.63, 3.49], [5.54, 5.37, 10.37]], "Zr": [[2.69, 0.88, 5.38], [3.24, 4.66, 5.51], [5.9, 6.96, 6.98], [9.11, 6.87, 8.09], [4.04, 6.06, 1.41], [7.08, 4.24, 9.46], [9.56, 9.83, 6.44], [2.25, 6.87, 7.93], [6.77, 10.2, 8.8], [6.74, 4.23, 5.06], [9.81, 1.96, 9.47], [5.01, 2.83, 2.69], [6.04, 10.35, 5.12]]}}, "density": {"method": "The volume that VASP's r²SCAN+rVV10 gave after the learned potential's quench.", "known_error": "It was 4% from the measured density (root mean square) in 45 oxide glasses and dense films.", "g_per_cm3": 4.67}, "thermal_conductivity": {"method": "Calculated by the harmonic theory of Allen and Feldman, in r²SCAN+rVV10 without spin, by our plane-wave PAW DFT code. That relaxed the cell's atoms again at its volume, to 0.003 eV/Å, and found its force constants by perturbation theory, at 500 eV and Γ. They were interpolated to 4×4×4 wavevectors, with the long-ranged forces of the Born charges. A mode's diffusivity sums its couplings to the others by the heat flux, and we gave that sum's delta function a Gaussian's standard deviation of 1.4 meV, which is four spacings of the lower half of the modes. The modes have Bose–Einstein statistics, and the structure is frozen at every temperature. Anharmonicity, the long free paths of sound waves, any electrons' heat and a film's interfaces are left out.", "known_error": "It usually reads low, and it failed its check on films. For about 55 bulk oxide glasses at room temperature, it gave a median 0.8 of the measured value, and 0.65 to 1.1 for eight in ten. About a quarter of those were measured as diffusivities, which we multiplied by our own heat capacities. For 19 oxide and nitride films the median was 0.8 too, but that range was 0.5 to 1.6, and it predicted the changes between one laboratory's films no better than assuming none. In–Zn and In–Ga–Zn oxides read 0.45 to 0.75, and no oxide of Hf or Zr could be checked. Other temperatures are nearly unchecked, and the cold values can be much lower still, as Si₃N₄'s was at 100 K.", "at_300_k_w_per_m_k": 1.14, "along_x_y_and_z_at_300_k_w_per_m_k": [1.17, 1.12, 1.13], "by_temperature_w_per_m_k": {"100 K": 0.449, "150 K": 0.696, "200 K": 0.89, "250 K": 1.03, "300 K": 1.14, "400 K": 1.27, "500 K": 1.35, "600 K": 1.4}}, "dielectric_response": {"method": "Perturbation theory in r²SCAN+rVV10 by our DFT code, on a shifted 2×2×2 mesh, with the ions' part from the harmonic modes at Γ. One soft mode can dominate that part in a cell.", "known_error": "These weren't themselves checked against measurements. In 356 oxide cells both constants were a median 2% above those of a method in VASP, whose static constant erred by about 25% against measured oxides. That one was 1.6 to 1.8 times too high for five of nine films with much La or Zr, and only 0.4 to 0.6 of the four highest measured constants, those of Nb₂O₅, SrTa₂O₆, LaLuO₃ and a bismuth borate.", "electronic_dielectric_constant": 3.74, "static_dielectric_constant": 16.7, "mean_born_charges_e": {"Al": 2.97, "Hf": 4.79, "O": -2.2, "Zr": 4.9}}, "run_times": ["r²SCAN+rVV10 relaxation, perturbation theory with a field and Allen–Feldman sums in our DFT code (100 atoms): 493 s on 16 vCPUs (AMD EPYC)."]}